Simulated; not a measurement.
{"material": "amorphous Ti₉₀Ta₁₀ oxide", "family": "amorphous high-κ oxides", "design": {"base": "Ti", "second": "Ta", "second_percent": 10, "third": null, "third_percent": 0, "fourth": null, "fourth_percent": 0, "nitrogen": 0}, "nominal_atomic_percent": {"O": 67.21, "Ta": 3.28, "Ti": 29.51}, "method": "The learned potential PET-MAD-S 1.6 cooled 6 melts of about 100 atoms (starting temperature 2800 to 3400 K) at 62 to 74 K/ps, with its pressure corrected to DFT's, to 45% of their starting temperature, and then to 300 K in a few ps. r²SCAN+rVV10 then relaxed each glass's atoms and volume at 0 K. Springs kept the hot anions from pairing. So fast a quench leaves more disorder than a real glass has, and the composition may really crystallise or unmix. VASP then calculated the cells in r²SCAN+rVV10 at one k-point, without spin. A cell counts as relaxed if no force is over 0.15 eV/Å. A learned potential proposes how the ions follow a strain or a field, and directions in which it slides are pinned. That can leave one cell's modulus a fifth too high. The moduli are Voigt's averages, an upper bound. Neighbours are counted within 1.32 times the cation's usual distance to its three nearest anions, and their means are over the cations. The mean bond length averages each kind of bond's median. The formation energy is from the elements' crystals and molecules, whose runs had their own cutoff and k-meshes, with no correction. The electrons' responses are plain r²SCAN's. The spectrum is of independent electrons on a finer mesh, with the empty bands raised by HSE06's shift. Tauc's line is fitted where α is 30,000 to 200,000 per cm, and no gap is given where it ends well below the cells' lowest transitions. The index is at 633 nm, from ε∞ in a finite field, with that spectrum's dispersion.", "check_against_measurements": {"summary": "Against measurements on dense films and bulk glasses of oxides and oxynitrides, this method's mean error, and its root-mean-square error in a change, were: density 1% low and 5% (45 cases); Young's modulus 18% low and 21% (29 cases); index 1% high and 3% (34 cases); dielectric constant κ 3% low and 37% (76 cases); Tauc gap 13% low and 23% (31 cases, and 1 with no value). Over amorphous materials of all sorts, they were 1% high and 2% for 50 bond lengths, and 1% high and 13% for 53 coordination numbers. No formation energy or thermal conductivity was compared.", "properties": {"density": {"bar": "met", "least_change_taken_as_resolved": "12%"}, "Young's modulus": {"bar": "missed, with an error in a change of 21% (23% among films), against a bar of 11% and 64% for predicting no change", "least_change_taken_as_resolved": "26%"}, "refractive index": {"bar": "missed, with an error in a change of 4.1% among films, against a bar of 3.5% and 19% for predicting no change", "least_change_taken_as_resolved": "7%"}, "dielectric constant κ": {"bar": "missed, with an error in a change of 37% (45% among films), against a bar of 15% and 90% for predicting no change", "least_change_taken_as_resolved": "57%"}, "Tauc gap": {"bar": "missed, with an error in a change of 23%, against a bar of 9% and 39% for predicting no change", "least_change_taken_as_resolved": "26%"}, "mean bond length": {"bar": "missed, with an error in a change of 2.7% among films, against a bar of 2% and 22% for predicting no change", "least_change_taken_as_resolved": "4%"}, "mean coordination number": {"bar": "missed, with an error in a change of 13% (15% among films), against a bar of 10% and 69% for predicting no change", "least_change_taken_as_resolved": "17%"}}}, "density_g_per_cm3": {"mean": 4.412, "standard_error": 0.06, "cells": 6}, "youngs_modulus_gpa": {"mean": 112.141, "standard_error": 4.343, "cells": 6}, "refractive_index": {"mean": 2.387, "standard_error": 0.009, "cells": 4}, "static_dielectric_constant": {"mean": 30.086, "standard_error": 0.389, "cells": 4}, "tauc_gap_ev": {"mean": 4.085, "standard_error": 0.039, "cells": 4}, "mean_coordination": {"mean": 5.638, "standard_error": 0.064, "cells": 6}, "mean_bond_length_angstrom": {"mean": 1.943, "standard_error": 0.004, "cells": 6}, "formation_energy_ev_per_atom": {"mean": -3.254, "standard_error": 0.007, "cells": 6}, "reuss_lower_bound_on_youngs_modulus_gpa": 102.978, "neighbours": {"O": {"Ta": {"number": 0.296, "median_distance_angstrom": 1.993}, "Ti": {"number": 2.453, "median_distance_angstrom": 1.938}}, "Ta": {"O": {"number": 5.95, "median_distance_angstrom": 1.993}}, "Ti": {"O": {"number": 5.602, "median_distance_angstrom": 1.938}}}, "spectrum": {"note": "Near and below the gap it includes the defect states that so fast a quench leaves.", "photon_energy_ev": [3.1, 3.6, 4.1, 4.6, 5.1, 5.6, 6.1, 6.6, 7.1], "epsilon_2": [0.0, 0.0, 0.104, 1.709, 5.383, 7.158, 7.217, 6.414, 5.993]}, "notes_on_the_results": {"remarks": ["HSE06's highest filled and lowest empty levels at Γ, which may be a defect's, lie 3.99, 3.96, 4.21, 3.86 eV apart in the cells. It puts the six levels on each side of the gap 1.18 eV further apart, on average, than r²SCAN does.", "Tauc's line is fitted to the cells' mean r²SCAN spectrum of independent electrons, raised by that much, where α is 30,000 to 200,000 cm⁻¹. α first reaches 10,000 cm⁻¹ at 4.15 eV and 100,000 cm⁻¹ at 4.55 eV.", "The cells' own indices are 2.366, 2.392, 2.408, 2.383, and those cells' mean density is 4.429 g/cm³."]}, "run_times": ["melt and quench on the learned potential PET-MAD-S 1.6, 5 runs (97 to 101 atoms): 3,330 to 7,803 s each on 4 vCPUs (AMD EPYC, Intel Xeon).", "r²SCAN+rVV10 relaxation in VASP, 6 runs (97 to 101 atoms): 473 to 4,375 s each on 16 vCPUs (AMD EPYC, Intel Xeon).", "r²SCAN response to a field in VASP, 4 runs (97 to 101 atoms): 1,013 to 1,618 s each on 16 vCPUs (AMD EPYC, Intel Xeon).", "r²SCAN+rVV10 force constants in VASP, 4 runs (97 to 101 atoms): 468 to 3,274 s each on 16 vCPUs (AMD EPYC, Intel Xeon).", "r²SCAN+rVV10 elastic constants in VASP, 6 runs (97 to 101 atoms): 1,169 to 4,273 s each on 16 vCPUs (AMD EPYC, Intel Xeon).", "HSE06 levels in VASP, 4 runs (97 to 101 atoms): 150 to 363 s each on 16 vCPUs (AMD EPYC, Intel Xeon).", "r²SCAN optical spectrum in VASP, 4 runs (97 to 101 atoms): 526 to 618 s each on 16 vCPUs (AMD EPYC, Intel Xeon).", "melt and quench on the learned potential PET-MAD-S 1.6 (with VASP's single points, to correct its pressure) (97 atoms): 6,139 s on 4 vCPUs (AMD EPYC)."]}